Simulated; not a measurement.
{"material": "H-MoSeTe (Se–Mo–Te from the bottom) on H-MoSeTe (Te–Mo–Se from the bottom), parallel", "series": ["One layer on H-MoSeTe (Te–Mo–Se from the bottom), parallel, on a common lattice: the upper layer changes", "H-MoSeTe (Se–Mo–Te from the bottom) on one layer, parallel, on a common lattice: the lower layer changes", "Bilayers of one compound, trigonal prismatic (H), in which one layer is the mirror image of the other: the compound changes"], "method": "Plane-wave PAW DFT in VASP, with static nuclei and a dipole correction, for a free-standing stack. It's relaxed in r²SCAN+rVV10 at 380 eV and 12×12 k-points, and again in each of rev-vdW-DF2, optB86b-vdW and LDA, on that method's own lattice. The lattice is the lone layer's. HSE06-D3(BJ) gives single points on the r²SCAN+rVV10 structures, at 350 eV and 9×9 k-points. Levels are generalised Kohn–Sham ones, on the mesh and the lines of symmetry, or for HSE06 on its mesh and at the main method's edges and valleys. Spin–orbit coupling is left out unless it's named, and starts with spin were tried in r²SCAN+rVV10. Each layer's type of structure is assumed, and it may never have been made in that form. The whole upper layer is shifted along the cell's long diagonal, and at each shift only its mean place in the plane is held. Each stacking keeps its symmetry, which in the hollows is threefold. Barriers and stresses are read from a Fourier series through those energies and slopes. Real bilayers switch by moving their walls, so the barrier gives no coercive field. The FFT grids are set by hand, so that compared runs share them, and VASP warns wherever one is under its accurate size.", "definitions": "In the eclipsed stacking the facing anions lie over each other, and the hollow ones are a third and two thirds of the cell's long diagonal from it. A stacking's letters are its planes' sites from the bottom, with capitals for the anions and a space between layers. Two layers are parallel if the sites run the same way from the first plane of each to its second. The binding energy is against the layers alone on the same lattice, per area of one interface, and a spacing is between the facing planes of atoms. The potential's step is the electrostatic potential in the vacuum above less that below, and so is positive where the dipole points up. An electron's vacuum level is that much higher below than above. The polarisation is the dipole per area, which is ε₀ times the step. The moved electrons are those that cross the middle of a gap as the layers are put together.", "known_errors": ["Against measurements, r²SCAN+rVV10's mean absolute error, as a share of their mean, is 16% for the steps of BN's and four dichalcogenides' parallel stacks of 2 to 6 layers (chiefly Wang et al., arXiv:2108.07659, and Cao et al., arXiv:2407.20303; 14 values, mostly too low; 18% in changes between like cases, with 13 of 16 the right way; mark met); 2.8% for a BN bilayer's steps up to 1.7 GPa (arXiv:2609.30491; 5 values, mostly too high; 13% in changes between like cases, with 10 of 10 the right way; mark met); 6% for the splittings at K between the layers of WSe₂ (2 values; 36% in changes between like cases, with 1 of 1 the right way; mark met); 7% for bilayers' shear modes (10 values, mostly too low; 29% in changes between like cases, with 4 of 4 the right way; mark met); 6% for their breathing modes (7 values, mostly too low; 48% in changes between like cases, with 5 of 5 the right way; mark met); 51% for a shear wall's width in WS₂ (Weston et al., arXiv:1911.12664, who don't define it; 1 value, too high; mark missed); 0.3% for hexagonal layers' lattice constants, against their bulk crystals' (11 values, mostly too high; 2.2% in changes between like cases, with 53 of 53 the right way; mark met); 1.6% for the distances between layers' middles, against their bulk crystals' (13 values, mostly too high; 3.4% in changes between like cases, with 67 of 67 the right way; mark met). The marks are our own, and were set beforehand.", "Barriers and binding energies weren't checked against measurements. In an early sample of these bilayers, the bridge's energy differs from the RPA's by 6% (40 cases, and 30% at worst) in r²SCAN+rVV10, and by 77% (40 cases, mostly above, and 124% at worst) in HSE06-D3(BJ). Neither the RPA nor HSE06-D3(BJ) has its own spacings, on which that energy depends steeply.", "The LDA has no long-range dispersion. Its binding energies in an early sample of bilayers differ from r²SCAN+rVV10's by 34% (144 cases, mostly below, and 50% at worst).", "In an early sample, Quantum ESPRESSO differs from VASP by 7% (47 cases, mostly below, and at worst −9.9 against +1.9 mV) in the step, and 11% (56 cases, mostly below, and 18% at worst) in the bridge's energy. Each such percentage is the sum of the differences' sizes over the sum of the values'. A later case can differ by more than the sample's worst.", "A Janus layer's own step differs between the codes through Quantum ESPRESSO's potentials, which were made for PBE. In one MoSSe layer its step is 11% under VASP's with PseudoDojo's and 5% over with SG15's, while harder potentials move VASP's by under 2%.", "Band edges and gaps weren't checked against measurements. These methods' gaps, HSE06's included, are usually under a free layer's quasiparticle gap."], "layers_from_the_bottom": [{"layer": "H-MoSeTe (Te–Mo–Se from the bottom)", "structure": "trigonal prismatic (H)", "r²SCAN+rVV10": {"own_lattice_constant_A": 3.418, "strain_percent": 0.0, "size_of_its_own_step_V": 0.788}}, {"layer": "H-MoSeTe (Se–Mo–Te from the bottom)", "structure": "trigonal prismatic (H)", "r²SCAN+rVV10": {"own_lattice_constant_A": 3.418, "strain_percent": 0.0, "size_of_its_own_step_V": 0.788}}], "symmetry": "The two hollow stackings are each other's mirror images, with the same energy and opposite dipoles. So only the first is listed, and the bridge and the eclipsed stacking have no vertical dipole.", "lattice_constant_A": {"r²SCAN+rVV10": 3.418, "rev-vdW-DF2": 3.409, "optB86b-vdW": 3.405, "LDA": 3.355}, "binding_energy_in_the_lower_hollow_meV_per_A2": {"r²SCAN+rVV10": 21.89, "LDA": 14.73}, "stackings": {"first hollow": {"sites": "AbA BcB", "spacing_A": {"r²SCAN+rVV10": 3.162, "rev-vdW-DF2": 3.062, "optB86b-vdW": 3.077, "LDA": 2.937}, "potential's_step_mV": {"r²SCAN+rVV10": -67.5, "rev-vdW-DF2": -75.4, "optB86b-vdW": -72.5, "LDA": -96.4, "HSE06-D3(BJ)": -65.6}, "upward_force_left_on_the_upper_layer_eV_per_A_per_cell": {"HSE06-D3(BJ)": -0.162}, "electrons_moved_up_1e12_per_cm2": {"r²SCAN+rVV10": [2.16]}, "rise_of_the_mean_potential_at_the_atoms_between_the_layers_mV": {"r²SCAN+rVV10": -65.8, "rev-vdW-DF2": -73.5, "rev-vdW-DF2 with spin–orbit coupling": -73.6, "optB86b-vdW": -70.6, "LDA": -93.4, "HSE06": -64.3}, "shear_mode_of_rigid_layers_per_cm": {"r²SCAN+rVV10": 16.1, "optB86b-vdW": 17.1, "LDA": 19.6}, "breathing_mode_of_rigid_layers_per_cm": {"r²SCAN+rVV10": 27.4, "rev-vdW-DF2": 28.7, "optB86b-vdW": 28.1, "LDA": 30.3}, "gap_eV": {"r²SCAN+rVV10": 0.743, "rev-vdW-DF2": 0.599, "rev-vdW-DF2 with spin–orbit coupling": 0.595, "optB86b-vdW": 0.626, "LDA": 0.455, "HSE06": 1.102}, "valence_and_conduction_edges_against_the_vacuum_above_eV": {"r²SCAN+rVV10": [-4.383, -3.639], "rev-vdW-DF2": [-4.396, -3.797], "rev-vdW-DF2 with spin–orbit coupling": [-4.381, -3.786], "optB86b-vdW": [-4.368, -3.742], "LDA": [-4.303, -3.848], "HSE06": [-4.533, -3.431]}, "their_places": {"r²SCAN+rVV10": ["Γ, with 47% and 53% on the layers from the bottom", "K, with 100% and 0% on the layers from the bottom"], "rev-vdW-DF2 with spin–orbit coupling": ["Γ, with 47% and 53% on the layers from the bottom", "0.58 of the way from Γ to K, with 65% and 35% on the layers from the bottom"], "HSE06": ["Γ, with 48% and 52% on the layers from the bottom", "K, with 100% and 0% on the layers from the bottom"]}, "splitting_of_the_top_two_filled_levels_at_K_meV": {"r²SCAN+rVV10": 69.0, "rev-vdW-DF2": 77.0, "rev-vdW-DF2 with spin–orbit coupling": 78.0, "optB86b-vdW": 74.0, "LDA": 99.0, "HSE06": 68.0}}, "bridge": {"sites": "midway between the hollows", "energy_over_the_first_hollow_meV_per_cell": {"r²SCAN+rVV10": 18.26, "LDA": 24.76, "HSE06-D3(BJ)": 33.9}, "spacing_A": {"r²SCAN+rVV10": 3.279, "LDA": 3.084}, "upward_force_left_on_the_upper_layer_eV_per_A_per_cell": {"HSE06-D3(BJ)": -0.148}}, "eclipsed": {"sites": "AbA AbA", "energy_over_the_first_hollow_meV_per_cell": {"r²SCAN+rVV10": 85.66, "LDA": 92.11, "HSE06-D3(BJ)": 159.88}, "spacing_A": {"r²SCAN+rVV10": 3.844, "rev-vdW-DF2": 3.756, "optB86b-vdW": 3.761, "LDA": 3.755}, "upward_force_left_on_the_upper_layer_eV_per_A_per_cell": {"HSE06-D3(BJ)": -0.112}}}, "sliding_between_the_hollows": {"change_in_the_step_from_the_first_to_the_second_mV": {"r²SCAN+rVV10": 135.0, "rev-vdW-DF2": 150.8, "optB86b-vdW": 145.0, "LDA": 192.9, "HSE06-D3(BJ)": 131.1}, "half_the_change_in_polarisation_pC_per_m": {"r²SCAN+rVV10": 0.598, "rev-vdW-DF2": 0.668, "optB86b-vdW": 0.642, "LDA": 0.854, "HSE06-D3(BJ)": 0.581}, "methods_agree_on_that_change's_sign": "yes", "barrier_from_the_lower_hollow_meV_per_cell": {"r²SCAN+rVV10": 18.26, "LDA": 24.76}, "barrier_from_the_lower_hollow_meV_per_A2": {"r²SCAN+rVV10": 1.805, "LDA": 2.54}, "largest_shear_stress_out_of_the_lower_hollow_MPa": {"r²SCAN+rVV10": 461.0, "LDA": 672.0}}, "lone_wall_between_opposite_domains": {"model": "These are worked out from each method's sliding curve and the layer's stiffness, by the continuum Frenkel–Kontorova model of two flat sheets that share the strain, and not from a cell with a wall in it. A shear wall runs along the slip, and a tensile one across it. The width is the slip over its steepest gradient.", "layer's_C11_and_C12_N_per_m": {"r²SCAN+rVV10": [104.8, 23.0], "rev-vdW-DF2": [101.2, 21.3], "optB86b-vdW": [102.0, 21.4], "LDA": [110.0, 22.2]}, "shear_wall's_energy_eV_per_nm": {"r²SCAN+rVV10": 0.895, "optB86b-vdW": 0.935, "LDA": 1.089}, "shear_wall's_width_nm": {"r²SCAN+rVV10": 3.71, "optB86b-vdW": 3.48, "LDA": 3.18}, "tensile_wall's_energy_eV_per_nm": {"r²SCAN+rVV10": 1.432, "optB86b-vdW": 1.488, "LDA": 1.723}, "tensile_wall's_width_nm": {"r²SCAN+rVV10": 5.94, "optB86b-vdW": 5.54, "LDA": 5.03}}, "r²SCAN+rVV10_along_the_long_diagonal": {"shift_from_the_eclipsed_stacking_A": [0.0, 0.987, 1.974, 2.467, 2.96], "energy_meV_per_cell": [85.66, 54.89, 0.0, 10.42, 18.26], "spacing_A": [3.844, 3.558, 3.162, 3.229, 3.279], "potential's_step_mV": [0.0, -11.2, -67.5, -43.2, 0.0]}, "r²SCAN+rVV10_structure_in_the_first_hollow": {"cell_A": [[2.9605, -1.7092, 0.0], [2.9605, 1.7092, 0.0], [0.0, 0.0, 25.0]], "fractional_positions": {"Te": "0.0000 0.0000 0.2983; 0.3333 0.3333 0.7017", "Mo": "0.3333 0.3333 0.3724; 0.6667 0.6667 0.6276", "Se": "0.0000 0.0000 0.4368; 0.3333 0.3333 0.5632"}}, "run_times": ["r²SCAN+rVV10 relaxation in VASP, 7 runs (3 to 6 atoms): 88 to 316 s each on 8 vCPUs (AMD EPYC).", "r²SCAN+rVV10 relaxation in VASP, 4 runs (6 atoms): 227 to 494 s each on 16 vCPUs (AMD EPYC).", "r²SCAN+rVV10 single point and bands in VASP (6 atoms): 110 s on 16 vCPUs (AMD EPYC).", "r²SCAN+rVV10 single points in VASP (6 atoms): 498 s on 8 vCPUs (AMD EPYC).", "rev-vdW-DF2 relaxation in VASP, 9 runs (3 to 6 atoms): 34 to 350 s each on 8 vCPUs (AMD EPYC, Intel Xeon).", "rev-vdW-DF2 single point and bands in VASP (6 atoms): 102 s on 8 vCPUs (AMD EPYC).", "rev-vdW-DF2 single point and bands with spin–orbit coupling in VASP (6 atoms): 283 s on 16 vCPUs (Intel Xeon).", "rev-vdW-DF2 single points in VASP (6 atoms): 220 s on 8 vCPUs (Intel Xeon).", "optB86b-vdW relaxation in VASP, 9 runs (3 to 6 atoms): 35 to 1,317 s each on 8 vCPUs (AMD EPYC, Intel Xeon).", "optB86b-vdW single point and bands in VASP (6 atoms): 99 s on 8 vCPUs (AMD EPYC).", "optB86b-vdW single points in VASP (6 atoms): 221 s on 8 vCPUs (Intel Xeon).", "LDA relaxation in VASP, 9 runs (3 to 6 atoms): 22 to 310 s each on 8 vCPUs (AMD EPYC, Intel Xeon).", "LDA single point and bands in VASP (6 atoms): 60 s on 8 vCPUs (AMD EPYC).", "LDA single points in VASP (6 atoms): 336 s on 8 vCPUs (AMD EPYC).", "HSE06-D3(BJ) single point in VASP, 3 runs (6 atoms): 760 to 1,482 s each on 32 vCPUs (AMD EPYC).", "r²SCAN+rVV10 single points with spin in VASP (6 atoms): 470 s on 8 vCPUs (AMD EPYC).", "r²SCAN+rVV10 single points of the layers, together and alone, in VASP (6 atoms): 251 s on 8 vCPUs (AMD EPYC)."]}